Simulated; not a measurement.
{"formula": "K2ThMo3O12", "space_group": "C2/c", "property": "orbital make-up of the electronic states", "method": {"name": "r²SCAN, with Löwdin's projections of the states", "program": "our DFT code", "known_error": "In our tests on 61 crystals, our DFT code and VASP agreed within 0.05 eV on a centre and 1 point on a share nine times in ten, but another choice of orbitals often changes a share by 10 to 60% of itself, and typically moves a centre by 0.1 eV, or by 0.3 for an early metal's d and 0.7 for a metal's p."}, "notes": ["Our DFT code projects the states on free atoms' orbitals, made orthogonal by Löwdin's method, and our own script averages over energy, so counts and shares are approximate.", "A shell's centre is the mean energy of the middle 80% of its filled states, over all its element's atoms, and its marks are the means around their 10% and 90% points. Its count includes its share of the bonds, so a formally empty shell has one too.", "What a shell has below the lowest energy that is counted, as in the 2s bands of N, O and F, is left out, so its count can be short.", "Energies are from the valence-band top, and states are counted down to −12 eV, or −17 for K 3p. A shell may have gaps between its marks, so its centre is a mean and needn't be a level. Weight in a distant band can pull a mark far out, and the centre too.", "The shares of the highest filled and the lowest empty state are means over any states that are degenerate with them. Those within 0.3 eV can differ, since a flatter band nearby can outweigh that state.", "In reality the 5f states of Th are much changed by spin–orbit coupling and by correlation, which are left out, so their figures are only a rough guide.", "The rest of the states lies in shells that aren't named, such as most elements' outer s, or in no orbital, as between the atoms. Most metals' empty p shells aren't projected on, so their neighbours' counts and shares take in part of that weight.", "The d shell of Th is wide enough to take in part of the neighbours' states, so its weight in the filled states can be too high.", "The f shell of Th is empty in the free atom, so its count is mixed in from other states, and its weight in the filled states depends much on the projection.", "r²SCAN puts the empty f levels of Th too low, so their share of the lowest empty states can be too high.", "These states are calculated without spin–orbit coupling, which would split Th 5f and Th 6d.", "The remaining notes are on the crystal's structure and ground state.", "In a wide-gap oxide of Ti, V, Nb, Ta, Mo or W, the gap in r²SCAN is typically 0 to 15% below the measured edge of absorption, by our tests."], "caution": "The crystal's structure or ground state is in some doubt; see the notes after the results.", "structure": {"cell": {"a": 17.741, "b": 12.122, "c": 5.371, "beta": 105.65}, "sites": [["K", "8f", 0.1676, 0.1221, 0.4225], ["Th", "4e", 0, 0.3714, 0.25], ["Mo", "4e", 0, 0.8571, 0.25], ["Mo", "8f", 0.1562, 0.3898, 0.8973], ["O", "8f", 0.0424, 0.2272, 0.5405], ["O", "8f", 0.0734, 0.0606, 0.9346], ["O", "8f", 0.074, 0.4604, 0.6516], ["O", "8f", 0.1084, 0.3121, 0.0971], ["O", "8f", 0.2062, 0.3009, 0.7509], ["O", "8f", 0.2229, 0.4729, 0.1115]], "relaxed_in": "r²SCAN", "starting_structure": "a measured one from the Crystallography Open Database"}, "values": {"filled_shells": {"K 3p": {"electrons_per_atom": 6.0, "centre_eV": -10.32, "lower_mark_eV": -10.4, "upper_mark_eV": -10.3}, "Th 6d": {"electrons_per_atom": 1.3, "centre_eV": -3.16, "lower_mark_eV": -4.4, "upper_mark_eV": -1.1}, "Th 5f": {"electrons_per_atom": 0.6, "centre_eV": -1.97, "lower_mark_eV": -3.7, "upper_mark_eV": -0.6}, "Mo 4d": {"electrons_per_atom": 3.4, "centre_eV": -3.49, "lower_mark_eV": -4.3, "upper_mark_eV": -2.4}, "O 2p": {"electrons_per_atom": 4.7, "centre_eV": -1.83, "lower_mark_eV": -3.9, "upper_mark_eV": -0.3}}, "shares_within_0.3_eV_of_the_valence_band_top_percent": {"O 2p": 97, "Mo 4d": 1, "the rest": 2}, "shares_within_0.3_eV_of_the_conduction_band_bottom_percent": {"Mo 4d": 56, "O 2p": 29, "Th 5f": 5, "Th 6d": 3, "the rest": 6}, "shares_of_the_highest_filled_state_percent": {"O 2p": 97, "Mo 4d": 1, "Th 6d": 1, "the rest": 1}, "shares_of_the_lowest_empty_state_percent": {"Mo 4d": 58, "O 2p": 26, "Th 6d": 7, "Th 5f": 1, "the rest": 8}}, "ground_state": {"method": "r²SCAN", "program": "our DFT code", "energy_above_hull_meV_per_atom": 0, "magnetic_order": "none"}, "notes_on_the_results": {"notes": ["The highest energy at which K 3p holds most of the states is −10.23 eV, and the next band begins 5.60 eV above that.", "The remaining notes are on the crystal's structure and ground state.", "Learned potentials relaxed some other structures of this formula and put them higher, and DFT didn't calculate them, so one may still be lower."]}, "run_times": {"this_property": ["Our DFT code, r²SCAN single point with density of states (36 atoms, 45 k-points, 396-point k-mesh for the density of states): 1.7 min on 16 vCPUs (AMD EPYC)."]}}